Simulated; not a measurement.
{"material": "LaOs2", "space_group": "Fd-3m (227)", "method": "Plane-wave PAW DFT in our DFT code, on a perfect, fully ordered crystal, which may really be disordered, or stable only at another pressure or temperature. The main method, r²SCAN, relaxed it at 0 K within its space group, and searched its primitive cell for a lower electronic or magnetic state. Its Fermi surface is in r²SCAN, PBEsol, LAK (the meta-GGA of Lebeda, Aschebrock and Kümmel), HSE06 and r²SCAN with spin–orbit coupling, all from that structure and any moments, with no further search. Spin–orbit coupling is left out unless it's named. The interpolated bands were cut into sheets at a row of energies, for a thermal mean at 295 K, and Chambers's formula was summed over the electrons' semiclassical orbits on them, without magnetic breakdown. Except in any section on phonons, the scattering isn't calculated. Every state is assumed to have either the same mean free path λ or the same relaxation time, whose size then cancels from the weak-field Hall coefficient. In r²SCAN, PBEsol, LAK, HSE06 and r²SCAN with spin–orbit coupling the sheets are the program's coarser ones, since the run with the usual ones failed. The Hall tensors for assumed scattering in r²SCAN, PBEsol, LAK, HSE06 and r²SCAN with spin–orbit coupling, at 295 K, and any bands' parts of them, come instead from further runs, in which our own code summed the weak-field limit of Chambers's formula over the sheets' triangles, with no orbits. Those sheets were cut at the usual accuracy, though in r²SCAN, PBEsol, LAK, HSE06 and r²SCAN with spin–orbit coupling without the program's optional refinement.", "definitions": "The Hall tensor R is that of E = (R B) × J, and is negative for electrons. Its mean is a third of its trace. The Hall density is 1/|eR|, from that mean, and counts the carriers only for a single round pocket. ρλ is the resistivity times an equal path, and its mean is that of the mean conductivity. The Hall mobility is the size of the mean R over the mean resistivity, so in an anisotropic metal it mixes directions. It's left out where the anisotropy is extreme, or puts it above the mobility for every choice of axes. The ballistic conductance is per area of the named plane. x lies along a, y in the plane of a and b, and z at right angles to both.", "tests": "Our tests, as shares of a Hall tensor's largest component (or of 0.5e-10 m³/C, if that is more), for assumed scattering: in the main method, finer meshes and sheets moved about 4,000 metals' tensors at 0 K by a median 0.3%, about one in 100 by over 10%, and the worst by 56%. Our own sum over the triangles stands in for the orbits where the usual sheets failed, where ρλ differs over tenfold between directions, or where the tensors at 0 and 295 K lie very far apart. In PBEsol, VASP with BoltzTraP2 repeated 131 cells of up to 8 atoms within a median 2.5% for equal paths and 5% for equal times, though a tenth were over about 20% off, and the worst 73%. The finer settings moved the mean transverse magnetoresistance at 100 T nm by a median 0.3% of itself and up to 20%, where it's over 0.001%. HSE06's k-mesh is twice as coarse as the others', and neither it nor the phonons' meshes were tested.", "lab_check": "Our Hall coefficients missed their lab check, which was fixed beforehand for equal paths. In 15 nonmagnetic compounds at room temperature, two of them silicides and none an aluminide, the main method's differed from the measured ones by a median 59%, with one sign wrong, and 5 of 14 elements' signs were wrong too. For equal times the compounds' differed by 57%, with no sign wrong. With the phonons' own scattering they differed by 39%, with no sign wrong, in the 14 that gave a value. Most of the measurements are of films or were read off figures, and three doubtful ones were left out. Other studies of three of our worst misses, which we looked for only afterwards, differ from those used by up to tenfold and lie nearer to ours, so these figures may overstate our errors up to twofold.", "series": ["The La–Os system: Hall coefficients", "Crystals in Fd-3m with 2 La and 4 X in the primitive cell: Hall coefficients"], "doubts": ["Some of these results are doubtful; see the notes after them."], "with_the_phonons'_scattering": "Its phonons weren't calculated, so its stability is unchecked too.", "Hall_coefficient_at_295_K_for_assumed_scattering_1e-10_m3_C": {"r²SCAN": {"equal_mean_free_paths": 2.48, "equal_relaxation_times": 1.93}, "PBEsol": {"equal_mean_free_paths": 2.6, "equal_relaxation_times": 2.02}, "LAK": {"equal_mean_free_paths": 2.31, "equal_relaxation_times": 1.38}, "HSE06": {"equal_mean_free_paths": 2.19, "equal_relaxation_times": 1.88}, "r²SCAN with spin–orbit coupling": {"equal_mean_free_paths": 1.27, "equal_relaxation_times": 0.233}}, "its_mean_for_equal_paths": {"sign": "All 5 methods with a value have it positive, though they share that assumption.", "range_across_methods_1e-10_m3_C": 1.33, "as_percent_of_their_mean_size": 61.0}, "from_that_mean": {"r²SCAN": {"sign": "as of holes", "Hall_density_1e22_per_cm3": 2.52, "Hall_density_per_atom": 0.484, "Hall_mobility_for_each_nm_of_path_cm2_V_s": 2.26}, "PBEsol": {"sign": "as of holes", "Hall_density_1e22_per_cm3": 2.4, "Hall_density_per_atom": 0.461, "Hall_mobility_for_each_nm_of_path_cm2_V_s": 2.42}, "LAK": {"sign": "as of holes", "Hall_density_1e22_per_cm3": 2.7, "Hall_density_per_atom": 0.519, "Hall_mobility_for_each_nm_of_path_cm2_V_s": 2.17}, "HSE06": {"sign": "as of holes", "Hall_density_1e22_per_cm3": 2.84, "Hall_density_per_atom": 0.546, "Hall_mobility_for_each_nm_of_path_cm2_V_s": 1.87}, "r²SCAN with spin–orbit coupling": {"sign": "as of holes", "Hall_density_1e22_per_cm3": 4.92, "Hall_density_per_atom": 0.945, "Hall_mobility_for_each_nm_of_path_cm2_V_s": 1.08}}, "by_band_in_r²SCAN_for_equal_paths": {"about": "The bands near the Fermi level, upwards in energy, but for those with next to no part. Two that a screw axis sticks together on a face of the zone count as one.", "bands": [{"percent_of_the_conductivity": 0.2, "part_of_the_mean_Hall_coefficient_1e-10_m3_C": 0.109}, {"percent_of_the_conductivity": 3.4, "part_of_the_mean_Hall_coefficient_1e-10_m3_C": 0.452}, {"percent_of_the_conductivity": 7.6, "part_of_the_mean_Hall_coefficient_1e-10_m3_C": 0.42}, {"percent_of_the_conductivity": 12.9, "part_of_the_mean_Hall_coefficient_1e-10_m3_C": 0.897}, {"percent_of_the_conductivity": 35.1, "part_of_the_mean_Hall_coefficient_1e-10_m3_C": 0.782}, {"percent_of_the_conductivity": 40.9, "part_of_the_mean_Hall_coefficient_1e-10_m3_C": -0.184}]}, "magnetoresistance": {"about": "The rise of the resistivity in a field, in % and to no finer than 0.001, for equal paths. It depends only on the field times the path. A mean is over fields and currents along x, y and z. These values have no lab check.", "transverse_mean": {"r²SCAN": {"100 T nm": 1.7, "1000 T nm": 31.0}, "PBEsol": {"100 T nm": 1.9, "1000 T nm": 31.0}, "LAK": {"100 T nm": 1.6, "1000 T nm": 31.0}, "HSE06": {"100 T nm": 1.3, "1000 T nm": 28.0}, "r²SCAN with spin–orbit coupling": {"100 T nm": 1.2, "1000 T nm": 28.0}}, "longitudinal_mean": {"r²SCAN": {"100 T nm": 1.2, "1000 T nm": 27.0}, "PBEsol": {"100 T nm": 1.3, "1000 T nm": 30.0}, "LAK": {"100 T nm": 1.1, "1000 T nm": 27.0}, "HSE06": {"100 T nm": 0.71, "1000 T nm": 18.0}, "r²SCAN with spin–orbit coupling": {"100 T nm": 0.85, "1000 T nm": 34.0}}}, "Fermi_surface": {"r²SCAN": {"rho_lambda_1e-16_ohm_m2": 10.9, "mean_speed_1e5_m_s": 3.95, "ballistic_conductance_1e15_S_m2": {"(001)": 0.684, "(110)": 0.685, "(111)": 0.689}}, "PBEsol": {"rho_lambda_1e-16_ohm_m2": 10.8, "mean_speed_1e5_m_s": 3.64, "ballistic_conductance_1e15_S_m2": {"(001)": 0.701, "(110)": 0.693, "(111)": 0.695}}, "LAK": {"rho_lambda_1e-16_ohm_m2": 10.6, "mean_speed_1e5_m_s": 4.05, "ballistic_conductance_1e15_S_m2": {"(001)": 0.697, "(110)": 0.706, "(111)": 0.715}}, "HSE06": {"rho_lambda_1e-16_ohm_m2": 11.7, "mean_speed_1e5_m_s": 5.11, "ballistic_conductance_1e15_S_m2": {"(001)": 0.631, "(110)": 0.638, "(111)": 0.649}}, "r²SCAN with spin–orbit coupling": {"rho_lambda_1e-16_ohm_m2": 11.7, "mean_speed_1e5_m_s": 3.17, "ballistic_conductance_1e15_S_m2": {"(001)": 0.649, "(110)": 0.637, "(111)": 0.632}}}, "at_0_K": {"Hall_coefficient_1e-10_m3_C": {"r²SCAN": {"equal_mean_free_paths": 2.64, "equal_relaxation_times": 1.89}}, "largest_change_of_a_component_with_finer_meshes_and_sheets_in_r²SCAN": {"equal_mean_free_paths": {"1e-10_m3_C": 0.006, "percent_of_the_largest_component": 0.2}, "equal_relaxation_times": {"1e-10_m3_C": 0.004, "percent_of_the_largest_component": 0.2}}}, "copper_calculated_likewise": {"Hall_coefficient_at_295_K_1e-10_m3_C": {"with_the_phonons'_scattering": {"r²SCAN": -0.399, "PBEsol": -0.389, "RPBE": -0.477}, "equal_mean_free_paths": {"r²SCAN": -0.357, "PBEsol": -0.358, "LAK": -0.35, "HSE06": -0.375}, "equal_relaxation_times": {"r²SCAN": -0.452, "PBEsol": -0.453, "LAK": -0.444, "HSE06": -0.472}}, "transverse_magnetoresistance_at_100_T_nm_percent": {"r²SCAN": 0.027, "PBEsol": 0.027, "LAK": 0.027, "HSE06": 0.028}}, "structure_in_r²SCAN": {"conventional_cell": {"lengths_A": [7.7254, 7.7254, 7.7254], "angles_deg": [90.0, 90.0, 90.0]}, "primitive_vectors_A": [[0.0, 3.8627, 3.8627], [3.8627, 0.0, 3.8627], [3.8627, 3.8627, 0.0]], "fractional_sites": [["La", 0.75, 0.75, 0.75], ["La", 0.5, 0.5, 0.5], ["Os", 0.125, 0.125, 0.125], ["Os", 0.125, 0.125, 0.625], ["Os", 0.125, 0.625, 0.125], ["Os", 0.625, 0.125, 0.125]]}, "notes_on_the_results": {"doubts": ["In HSE06 the program warned of a possible lower state, with a gap or unpaired spins, though true metals can get that warning too. None was searched for."]}, "run_times": ["r²SCAN relaxation of the crystal, with a search for lower electronic states, in our DFT code (6 atoms): 100 s on 32 vCPUs (Intel Xeon).", "r²SCAN Fermi sheets at 295 K, with their orbits in a magnetic field, in our DFT code, in which at least one calculation stopped for want of memory: 105 s on 16 vCPUs (Intel Xeon).", "r²SCAN Fermi sheets at 295 K, with their orbits in a magnetic field, in our DFT code (6 atoms): 79 s on 16 vCPUs (AMD EPYC).", "r²SCAN Fermi sheets at 0 K, with their orbits in a magnetic field, in our DFT code, 2 runs (6 atoms): 39 to 41 s each on 16 vCPUs (AMD EPYC, Intel Xeon).", "PBEsol Fermi sheets at 295 K, with their orbits in a magnetic field, in our DFT code, in which at least one calculation stopped for want of memory: 22 s on 16 vCPUs (AMD EPYC).", "PBEsol Fermi sheets at 295 K, with their orbits in a magnetic field, in our DFT code (6 atoms): 68 s on 16 vCPUs (AMD EPYC 9755).", "LAK Fermi sheets at 295 K, with their orbits in a magnetic field, in our DFT code, in which at least one calculation stopped for want of memory: 93 s on 16 vCPUs (AMD EPYC).", "LAK Fermi sheets at 295 K, with their orbits in a magnetic field, in our DFT code (6 atoms): 95 s on 16 vCPUs (Intel Xeon).", "HSE06 Fermi sheets at 295 K, with their orbits in a magnetic field, in our DFT code, in which at least one calculation stopped for want of memory: 94 s on 16 vCPUs (Intel Xeon).", "HSE06 Fermi sheets at 295 K, with their orbits in a magnetic field, in our DFT code (6 atoms): 110 s on 16 vCPUs (Intel Xeon).", "r²SCAN with spin–orbit coupling Fermi sheets at 295 K, with their orbits in a magnetic field, in our DFT code, in which at least one calculation stopped for want of memory: 50 s on 16 vCPUs (AMD EPYC).", "r²SCAN with spin–orbit coupling Fermi sheets at 295 K, with their orbits in a magnetic field, in our DFT code (6 atoms): 64 s on 16 vCPUs (Intel Xeon).", "r²SCAN Fermi sheets at 295 K, for the sum over their triangles, in our DFT code (6 atoms): 107 s on 16 vCPUs (Intel Xeon).", "PBEsol Fermi sheets at 295 K, for the sum over their triangles, in our DFT code, in which at least one calculation stopped for want of memory: 30 s on 16 vCPUs (Intel Xeon).", "PBEsol Fermi sheets at 295 K, for the sum over their triangles, in our DFT code (6 atoms): 116 s on 32 vCPUs (Intel Xeon).", "LAK Fermi sheets at 295 K, for the sum over their triangles, in our DFT code (6 atoms): 38 s on 16 vCPUs (AMD EPYC).", "HSE06 Fermi sheets at 295 K, for the sum over their triangles, in our DFT code (6 atoms): 111 s on 16 vCPUs (Intel Xeon).", "r²SCAN with spin–orbit coupling Fermi sheets at 295 K, for the sum over their triangles, in our DFT code (6 atoms): 115 s on 16 vCPUs (Intel Xeon)."]}